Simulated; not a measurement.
{"formula": "Tl8Se3Br2", "space_group": "C2/m", "property": "orbital make-up of the electronic states", "method": {"name": "r²SCAN+rVV10, with Löwdin's projections of the states", "program": "our DFT code", "known_error": "In our tests on 61 crystals, our DFT code and VASP agreed within 0.05 eV on a centre and 1 point on a share nine times in ten, but another choice of orbitals often changes a share by 10 to 60% of itself, and typically moves a centre by 0.1 eV, or by 0.3 for an early metal's d and 0.7 for a metal's p."}, "notes": ["Our DFT code projects the states on free atoms' orbitals, made orthogonal by Löwdin's method, and our own script averages over energy, so counts and shares are approximate.", "A shell's centre is the mean energy of the middle 80% of its filled states, over all its element's atoms, and its marks are the means around their 10% and 90% points. Its count includes its share of the bonds, so a formally empty shell has one too.", "Energies are from the valence-band top, and states are counted down to −17 eV. A shell may have gaps between its marks, so its centre is a mean and needn't be a level. Weight in a distant band can pull a mark far out, and the centre too.", "The shares of the highest filled and the lowest empty state are means over any states that are degenerate with them. Those within 0.3 eV can differ, since a flatter band nearby can outweigh that state.", "The rest of the states lies in shells that aren't named, such as most elements' outer s, or in no orbital, as between the atoms.", "These states are calculated without spin–orbit coupling, which would split Br 4p, Se 4p and Tl 6p.", "The remaining notes are on the crystal's structure and ground state.", "Without spin–orbit coupling, a narrow gap in r²SCAN+rVV10 of a compound of Sb, Te, Hg or Tl can be too wide as well as too narrow.", "With spin–orbit coupling a gap in r²SCAN+rVV10 is usually too narrow, so it needn't be nearer the real one than the gap without."], "structure": {"cell": {"a": 14.717, "b": 8.228, "c": 7.454, "beta": 105.38}, "sites": [["Tl", "4i", 0.1333, 0, 0.7507], ["Tl", "4i", 0.4101, 0, 0.2332], ["Tl", "8j", 0.1175, 0.2711, 0.2177], ["Se", "2a", 0, 0, 0], ["Se", "4h", 0, 0.2398, 0.5], ["Br", "4i", 0.25, 0, 0.4115]], "relaxed_in": "r²SCAN+rVV10", "starting_structure": "a calculated one from the Alexandria database"}, "values": {"filled_shells": {"Tl 6s": {"electrons_per_atom": 1.8, "centre_eV": -4.74, "lower_mark_eV": -6.4, "upper_mark_eV": -1.0}, "Tl 6p": {"electrons_per_atom": 1.1, "centre_eV": null, "lower_mark_eV": null, "upper_mark_eV": -0.7}, "Se 4p": {"electrons_per_atom": 4.5, "centre_eV": -1.77, "lower_mark_eV": -5.4, "upper_mark_eV": -0.5}, "Br 4p": {"electrons_per_atom": 5.3, "centre_eV": -3.06, "lower_mark_eV": -5.4, "upper_mark_eV": -1.8}}, "shares_within_0.3_eV_of_the_valence_band_top_percent": {"Se 4p": 54, "Tl 6s": 23, "Tl 6p": 18, "Br 4p": 3, "the rest": 1}, "shares_within_0.3_eV_of_the_conduction_band_bottom_percent": {"Tl 6p": 77, "Tl 6s": 5, "Se 4p": 4, "Br 4p": 2, "the rest": 12}, "shares_of_the_highest_filled_state_percent": {"Se 4p": 52, "Tl 6s": 25, "Tl 6p": 19, "Br 4p": 4, "the rest": 1}, "shares_of_the_lowest_empty_state_percent": {"Tl 6p": 83, "Br 4p": 1, "Se 4p": 1, "Tl 6s": 1, "the rest": 14}}, "ground_state": {"method": "r²SCAN+rVV10", "program": "our DFT code", "energy_above_hull_meV_per_atom": 76, "magnetic_order": "none"}, "notes_on_the_results": {"notes": ["Part of Tl 6p lies far down, among the s bands, which pull its lower mark down to −12.2 eV, and can pull its centre too, which comes out at −3.58 eV, so neither is given as a value."]}, "run_times": {"this_property": ["Our DFT code, r²SCAN+rVV10 single point with density of states (13 atoms, 4×4×4 k-mesh, 8×8×8 k-mesh for the density of states): 23 s on 16 vCPUs (AMD EPYC)."]}}